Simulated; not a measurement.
{"material": "amorphous Hf₅₀Ta₅₀ oxide", "nominal_atomic_percent": {"Hf": 15.38, "O": 69.23, "Ta": 15.38}, "how_its_cells_were_made": "The learned potential PET-MAD-S 1.6 cooled 6 melts of about 104 atoms (starting temperature 4500 K) at 98 to 99 K/ps, with its pressure corrected to DFT's, to 45% of their starting temperature, and then to 300 K in a few ps. VASP, in r²SCAN+rVV10 without spin, then relaxed each glass's atoms and volume at 0 K. Springs kept the hot anions from pairing. So fast a quench leaves more disorder than a real glass has, and the composition may really crystallise or unmix.", "cell": "Number 1 of 6. One cell's values scatter about the glass's.", "atoms_in_the_cell": {"Hf": 16, "O": 72, "Ta": 16}, "structure": {"method": "A learned potential's quench, last relaxed in r²SCAN+rVV10 by our DFT code.", "cubic_cell_side_angstrom": 11.002, "positions_angstrom": {"Hf": [[9.31, 4.67, 8.61], [9.13, 1.18, 7.58], [6.8, 0.12, 9.77], [6.07, 2.06, 6.98], [6.91, 9.44, 6.84], [4.44, 4.47, 1.16], [9.88, 6.82, 6.22], [5.68, 4.18, 9.17], [3.14, 3.74, 6.48], [9.88, 7.42, 3.03], [2.08, 10.02, 3.36], [4.48, 8.06, 8.52], [2.22, 7.2, 2.48], [8.71, 2.06, 4.08], [1.01, 1.64, 4.91], [0.77, 4.5, 3.74]], "O": [[3.75, 5.64, 6.32], [4.08, 3.03, 8.17], [0.63, 3.67, 1.78], [10.54, 6.18, 8.27], [9.81, 7.48, 0.8], [4.16, 8.71, 10.44], [2.27, 0.15, 0.23], [1.91, 4.4, 7.96], [3.43, 0.13, 4.57], [8.7, 1.23, 9.88], [10.04, 10.18, 0.83], [8.54, 5.31, 6.82], [9.35, 4.79, 10.81], [10.07, 8.54, 5.01], [10.52, 2.87, 4.12], [10.51, 5.83, 4.51], [3.04, 8.25, 4.1], [5.85, 9.55, 8.63], [4.97, 0.27, 6.73], [8.86, 2.18, 1.94], [0.83, 9.14, 9.89], [0.78, 4.06, 10.24], [6.25, 4.2, 0.18], [0.61, 8.53, 3.03], [3.33, 6.0, 1.44], [3.94, 4.66, 10.14], [2.95, 2.93, 0.61], [10.79, 8.51, 7.56], [1.3, 10.33, 5.42], [10.33, 0.92, 5.8], [7.62, 3.74, 3.9], [5.59, 7.83, 6.71], [3.42, 0.62, 2.19], [5.44, 6.27, 8.55], [2.62, 10.49, 8.4], [6.02, 0.93, 3.42], [8.68, 5.64, 2.12], [6.57, 9.56, 4.81], [8.78, 10.22, 6.57], [7.59, 10.82, 0.85], [5.06, 0.37, 10.7], [7.84, 2.02, 6.01], [1.45, 3.63, 5.45], [0.85, 0.6, 3.0], [4.8, 3.29, 2.69], [2.74, 9.03, 1.72], [0.96, 6.53, 10.65], [2.33, 5.87, 4.07], [4.61, 2.6, 5.4], [0.47, 6.09, 2.24], [6.12, 5.82, 5.12], [8.53, 0.14, 3.59], [7.21, 7.36, 0.13], [7.21, 0.41, 7.78], [1.07, 6.93, 6.2], [0.19, 1.44, 0.3], [10.81, 0.1, 8.22], [6.22, 4.18, 7.18], [6.14, 5.72, 2.05], [3.33, 8.81, 6.61], [8.18, 8.71, 2.44], [1.84, 1.81, 9.2], [2.32, 1.52, 6.51], [2.32, 2.55, 3.35], [8.21, 9.5, 9.73], [5.44, 9.68, 1.97], [8.35, 6.85, 4.37], [2.58, 7.27, 8.51], [7.52, 5.22, 9.36], [9.82, 2.96, 7.97], [8.01, 7.67, 7.01], [6.37, 2.27, 9.01]], "Ta": [[2.77, 7.1, 5.66], [4.38, 1.76, 3.64], [0.05, 5.11, 0.58], [2.48, 3.52, 9.46], [3.2, 10.79, 6.53], [7.23, 5.5, 3.62], [8.63, 8.92, 0.45], [6.98, 10.16, 3.13], [6.64, 6.17, 6.91], [0.86, 7.49, 9.03], [9.32, 0.95, 0.65], [7.57, 5.63, 0.47], [1.24, 0.03, 9.54], [4.1, 10.09, 0.68], [10.58, 9.85, 6.26], [1.76, 1.74, 1.51]]}}, "density": {"method": "The volume that VASP's r²SCAN+rVV10 gave after the learned potential's quench.", "known_error": "It was 4% from the measured density (root mean square) in 45 oxide glasses and dense films.", "g_per_cm3": 8.61}, "thermal_conductivity": {"method": "Calculated by the harmonic theory of Allen and Feldman, in r²SCAN+rVV10 without spin, by our plane-wave PAW DFT code. That relaxed the cell's atoms again at its volume, to 0.003 eV/Å, and found its force constants by perturbation theory, at 500 eV and Γ. They were interpolated to 4×4×4 wavevectors, with the long-ranged forces of the Born charges. A mode's diffusivity sums its couplings to the others by the heat flux, and we gave that sum's delta function a Gaussian's standard deviation of 1.1 meV, which is four spacings of the lower half of the modes. The modes have Bose–Einstein statistics, and the structure is frozen at every temperature. Anharmonicity, the long free paths of sound waves, any electrons' heat and a film's interfaces are left out.", "known_error": "It usually reads low, and it failed its check on films. For about 55 bulk oxide glasses at room temperature, it gave a median 0.8 of the measured value, and 0.65 to 1.1 for eight in ten. About a quarter of those were measured as diffusivities, which we multiplied by our own heat capacities. For 19 oxide and nitride films the median was 0.8 too, but that range was 0.5 to 1.6, and it predicted the changes between one laboratory's films no better than assuming none. In–Zn and In–Ga–Zn oxides read 0.45 to 0.75, and no oxide of Hf or Zr could be checked. Other temperatures are nearly unchecked, and the cold values can be much lower still, as Si₃N₄'s was at 100 K.", "cautions": ["Some of these results are doubtful; see the notes after them."], "at_300_k_w_per_m_k": 0.757, "along_x_y_and_z_at_300_k_w_per_m_k": [0.716, 0.796, 0.759], "by_temperature_w_per_m_k": {"100 K": 0.379, "150 K": 0.513, "200 K": 0.618, "250 K": 0.697, "300 K": 0.757, "400 K": 0.834, "500 K": 0.879, "600 K": 0.906}, "notes_on_the_results": {"cautions": ["In this cell, some interpolated modes away from Γ are imaginary, and are left out."]}}, "dielectric_response": {"method": "Perturbation theory in r²SCAN+rVV10 by our DFT code, on a shifted 2×2×2 mesh, with the ions' part from the harmonic modes at Γ. One soft mode can dominate that part in a cell.", "known_error": "These weren't themselves checked against measurements. In 356 oxide cells both constants were a median 2% above those of a method in VASP, whose static constant erred by about 25% against measured oxides. That one was 1.6 to 1.8 times too high for five of nine films with much La or Zr, and only 0.4 to 0.6 of the four highest measured constants, those of Nb₂O₅, SrTa₂O₆, LaLuO₃ and a bismuth borate.", "electronic_dielectric_constant": 4.4, "static_dielectric_constant": 19.8, "mean_born_charges_e": {"Hf": 5.16, "O": -2.47, "Ta": 5.95}}, "run_times": ["r²SCAN+rVV10 relaxation, perturbation theory with a field and Allen–Feldman sums in our DFT code (104 atoms): 996 s on 16 vCPUs (AMD EPYC)."]}